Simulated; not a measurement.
{"material": "amorphous SiO₂/largely crystalline HfO₂ with an oxide layer of 75% Na and 25% In", "family": "dipole layers between amorphous silica and largely crystalline hafnia", "design": {"dopant": "In", "codopant": "Na", "share": 75}, "added_cations_1e14_per_cm2": {"In": 1.81, "Na": 5.44}, "method": "Learned potentials made this structure. NEP89 quenched the two films, and PET-MAD relaxed them, and then, with every mass set to 25 u, melted the middle of the stack at 5000 K, held it at 3200 K for 4.5 ps, cooled it to 1400 K in 9 ps and then to 100 K, and relaxed it. r²SCAN at 500 eV (PAW, Γ point, dipole correction) then relaxed it for up to 12 steps, towards 0.12 eV/Å. Atoms tagged 0 stayed where the potentials put them, and those tagged 2 moved as one body. The undoped stacks' and crystalline oxides' values were calculated beforehand in the DFT code, with the same PAW files. A threshold shift is the vacuum step of a blank, which is the same stack with a layer of HfO₂, less this stack's.", "check_against_measurements": "This method missed its check: for six elements, differences between mean shifts were 0.32 V off, where 0.25 was allowed and predicting no change gives 0.44. That supports a large change's direction, and not its size. The other quantities are unchecked. No measured shift was compared for In. No measured shift was compared for Na.", "limits": "There is no silicon channel, gate metal or fixed charge, and the layer was put at the interface by hand. The potentials have no explicit long-range electrostatics. PET-MAD's energies favour large dipoles more than r²SCAN's do, so it probably exaggerates differences between layers. The slab's free faces can set its gap. The melt's height is fixed by an assumed volume for each oxide, which the added thickness mostly repeats.", "note": "This is one small glass. Its step scatters from glass to glass by 0.6 to 1.2 V, depending on the layer, so only the mean of many is a prediction. A state's shares are as the DFT code divides it among the atoms, and another division would give other shares.", "zero_of_the_shifts": "The blank only adds HfO₂ to HfO₂, which should shift nothing, yet its vacuum step lies 0.26 ± 0.05 V from that of the stack with no layer, for an unknown cause. So the zero of these shifts is unsure by about that much, and those from the blank were mostly more negative than the measured ones.", "threshold_shift_of_all_cells_V": {"mean": -1.382, "standard_error": 0.087, "cells": 126, "mean_from_the_stack_with_no_layer": -1.115}, "r2SCAN": {"vacuum_step_hafnia_less_silica_eV": -0.525, "slab_gap_eV": 2.757, "highest_filled_state_shares": {"O": 0.91, "Si": 0.0, "Hf": 0.0, "In": 0.02, "Na": 0.06}, "lowest_empty_state_shares": {"O": 0.52, "Si": 0.05, "Hf": 0.06, "In": 0.29, "Na": 0.08}, "threshold_shift_V": -1.083, "largest_force_left_eV_per_angstrom": 0.086, "dopants": {"In": {"effective_coordination_number": 3.89, "oxygen_bond_angstrom": 2.063, "share_of_its_oxygens_on_Si": 0.75, "share_of_its_oxygens_on_Hf": 0.12}, "Na": {"effective_coordination_number": 4.16, "oxygen_bond_angstrom": 2.384, "share_of_its_oxygens_on_Si": 0.68, "share_of_its_oxygens_on_Hf": 0.4}}, "Si_O_Si_bridges": 43, "oxygens_on_one_Si": 10, "O_O_bonds": 0}, "structure_from_the_learned_potentials": {"cell_angstrom": [10.5, 10.5, 28.0], "elements": "O O O Si O Si O Si O O O Si Si O Si O Si O O Si O O O Si Si O O O Si Si O Si O Si O Si O Si O Si O O Si O Si O O O O Si O O O O O O O O O O Si O Si O Si O O O O O Si O Hf Hf O Hf O O O O O O Hf O Hf Hf O Hf O Hf O O O O O Hf Hf Hf O O Hf O Hf O O O O Hf Hf O O O Hf O O O Hf O O Hf O O O Hf O O O O O O Hf O Hf O O O Hf O O Hf O O Hf O In O Na O Na O O In Na Na Na Na O O", "tags": "11101001101000111110100100000011100101010110010010110101001111001000111022211212212212111122111211121212112121212212112221222121211121221212122111111111111111", "positions_angstrom": [[2.661, 5.803, 9.754], [3.383, 0.913, 12.065], [4.822, 0.365, 9.719], [3.048, 6.274, 8.29], [6.068, 6.123, 9.84], [3.704, 4.766, 5.825], [3.866, 1.414, 7.336], [5.352, 9.604, 10.652], [4.494, 2.644, 17.614], [5.513, 8.206, 5.211], [7.869, 5.764, 11.898], [8.765, 9.824, 6.143], [5.03, 0.634, 8.152], [2.208, 0.648, 5.387], [2.745, 10.086, 11.346], [5.045, 7.132, 15.694], [5.668, 7.309, 8.833], [9.746, 7.945, 12.08], [8.366, 1.454, 9.715], [8.962, 6.721, 6.334], [4.732, 2.919, 13.235], [8.94, 5.704, 7.614], [10.147, 10.12, 5.299], [2.12, 4.825, 10.903], [7.987, 1.631, 8.13], [7.657, 6.452, 5.364], [0.04, 3.918, 8.771], [5.44, 9.821, 7.261], [5.764, 9.775, 5.654], [8.961, 4.293, 8.411], [0.749, 5.24, 11.515], [5.964, 6.126, 14.8], [0.559, 1.39, 8.883], [3.611, 1.467, 5.735], [2.461, 5.691, 5.222], [4.786, 4.397, 12.556], [8.666, 0.412, 7.333], [8.902, 1.488, 11.251], [1.766, 6.825, 7.469], [0.976, 10.316, 8.936], [6.324, 6.992, 7.408], [7.993, 4.338, 9.695], [3.742, 1.607, 13.595], [6.371, 1.542, 8.203], [6.106, 6.777, 5.802], [9.456, 0.049, 11.76], [8.414, 3.063, 7.481], [5.112, 5.533, 5.399], [1.416, 9.508, 12.064], [1.471, 6.856, 5.86], [6.139, 8.624, 9.636], [0.031, 9.314, 9.798], [4.819, 0.511, 5.059], [3.972, 9.003, 11.297], [8.879, 8.308, 6.739], [5.844, 4.122, 11.325], [3.632, 4.993, 7.446], [3.628, 3.132, 5.413], [2.353, 10.391, 9.792], [7.89, 2.026, 12.396], [10.394, 9.249, 11.451], [5.226, 5.715, 13.372], [1.202, 9.896, 5.805], [1.726, 8.403, 5.326], [7.014, 5.129, 10.726], [1.096, 9.805, 7.41], [4.09, 7.516, 8.489], [7.354, 10.024, 5.326], [6.397, 9.968, 11.767], [2.041, 3.279, 10.243], [0.578, 2.749, 9.759], [10.402, 6.494, 5.593], [4.079, 9.384, 22.507], [9.336, 9.379, 22.519], [5.226, 0.631, 22.941], [3.036, 9.419, 18.79], [6.949, 2.292, 17.236], [0.3, 2.379, 21.123], [9.439, 7.488, 18.575], [5.551, 5.883, 21.122], [5.222, 4.133, 22.936], [8.024, 9.878, 14.318], [4.075, 5.88, 22.507], [8.082, 2.379, 20.936], [5.52, 0.802, 17.755], [1.417, 0.631, 21.405], [6.895, 4.107, 19.228], [8.349, 8.463, 15.538], [1.733, 2.051, 17.183], [8.312, 5.819, 18.898], [0.302, 9.38, 21.124], [8.077, 5.882, 20.936], [1.6, 0.585, 19.279], [9.589, 9.54, 17.064], [9.412, 4.24, 18.581], [1.412, 7.629, 21.401], [5.925, 4.145, 17.36], [2.815, 2.33, 18.745], [4.08, 7.681, 18.97], [2.786, 0.635, 22.88], [0.341, 0.654, 17.581], [10.479, 7.625, 22.934], [0.504, 7.782, 17.258], [5.221, 7.631, 22.938], [4.519, 5.469, 17.906], [1.6, 7.74, 19.258], [8.04, 0.631, 22.898], [5.588, 7.529, 17.654], [4.076, 2.38, 22.509], [4.606, 9.521, 17.294], [2.825, 5.877, 20.918], [9.603, 2.08, 17.036], [1.413, 4.129, 21.402], [2.83, 9.392, 20.92], [4.865, 0.612, 14.31], [5.557, 9.384, 21.128], [8.464, 2.428, 18.629], [9.426, 0.6, 19.103], [2.782, 4.132, 22.876], [9.334, 2.376, 22.519], [0.297, 5.878, 21.119], [6.914, 7.697, 19.336], [8.036, 7.631, 22.893], [6.667, 4.131, 21.418], [10.479, 4.128, 22.937], [4.112, 0.677, 19.14], [2.829, 2.378, 20.918], [9.929, 4.564, 14.194], [2.783, 7.633, 22.87], [6.862, 0.445, 19.175], [8.31, 9.341, 18.782], [7.072, 6.012, 17.361], [9.331, 5.877, 22.518], [7.109, 8.954, 17.112], [8.036, 4.13, 22.892], [8.086, 9.388, 20.937], [2.769, 5.989, 18.762], [10.483, 0.628, 22.94], [6.175, 4.615, 15.406], [6.671, 0.632, 21.422], [1.746, 9.418, 17.161], [5.556, 2.381, 21.129], [6.666, 7.632, 21.419], [1.605, 6.136, 17.165], [6.736, 0.619, 13.413], [2.023, 4.142, 19.258], [7.456, 7.997, 12.306], [3.307, 4.657, 11.987], [3.755, 9.165, 15.214], [2.4, 1.906, 14.302], [7.324, 6.99, 14.514], [9.841, 5.997, 12.839], [0.338, 4.048, 16.407], [7.887, 3.808, 13.962], [0.753, 3.001, 13.326], [4.214, 2.469, 10.466], [10.094, 7.516, 15.507], [10.22, 2.485, 11.134]]}, "structure_after_r2SCAN": {"cell_angstrom": [10.5, 10.5, 28.0], "elements": "O O O Si O Si O Si O O O Si Si O Si O Si O O Si O O O Si Si O O O Si Si O Si O Si O Si O Si O Si O O Si O Si O O O O Si O O O O O O O O O O Si O Si O Si O O O O O Si O Hf Hf O Hf O O O O O O Hf O Hf Hf O Hf O Hf O O O O O Hf Hf Hf O O Hf O Hf O O O O Hf Hf O O O Hf O O O Hf O O Hf O O O Hf O O O O O O Hf O Hf O O O Hf O O Hf O O Hf O In O Na O Na O O In Na Na Na Na O O", "tags": "11101001101000111110100100000011100101010110010010110101001111001000111022211212212212111122111211121212112121212212112221222121211121221212122111111111111111", "positions_angstrom": [[2.557, 5.832, 9.735], [3.452, 0.99, 12.042], [4.833, 0.355, 9.71], [3.048, 6.274, 8.29], [6.018, 6.04, 9.789], [3.704, 4.766, 5.825], [3.866, 1.414, 7.336], [5.35, 9.603, 10.655], [4.345, 2.821, 17.423], [5.513, 8.206, 5.211], [7.95, 5.996, 11.726], [8.765, 9.824, 6.143], [5.03, 0.634, 8.152], [2.208, 0.648, 5.387], [2.776, 10.177, 11.334], [4.998, 7.264, 15.505], [5.664, 7.281, 8.84], [9.879, 7.974, 12.116], [8.37, 1.464, 9.706], [8.962, 6.721, 6.334], [4.799, 2.964, 13.246], [8.94, 5.704, 7.614], [10.147, 10.12, 5.299], [2.153, 4.806, 10.908], [7.987, 1.631, 8.13], [7.657, 6.452, 5.364], [0.04, 3.918, 8.771], [5.44, 9.821, 7.261], [5.764, 9.775, 5.654], [8.961, 4.293, 8.411], [0.879, 5.169, 11.739], [5.953, 6.26, 14.636], [0.558, 1.395, 8.848], [3.611, 1.467, 5.735], [2.461, 5.691, 5.222], [4.899, 4.418, 12.515], [8.666, 0.412, 7.333], [8.91, 1.504, 11.245], [1.766, 6.825, 7.469], [0.999, 10.332, 8.932], [6.324, 6.992, 7.408], [8.025, 4.335, 9.7], [3.739, 1.703, 13.576], [6.371, 1.542, 8.203], [6.106, 6.777, 5.802], [9.436, 0.042, 11.719], [8.414, 3.063, 7.481], [5.112, 5.533, 5.399], [1.444, 9.656, 12.076], [1.471, 6.856, 5.86], [6.139, 8.577, 9.681], [0.093, 9.313, 9.808], [4.819, 0.511, 5.059], [3.959, 9.043, 11.304], [8.879, 8.308, 6.739], [6.029, 4.11, 11.382], [3.632, 4.993, 7.446], [3.628, 3.132, 5.413], [2.383, 10.452, 9.774], [7.921, 2.077, 12.376], [10.447, 9.294, 11.462], [5.195, 5.823, 13.237], [1.202, 9.896, 5.805], [1.726, 8.403, 5.326], [7.074, 5.177, 10.707], [1.096, 9.805, 7.41], [4.09, 7.516, 8.489], [7.354, 10.024, 5.326], [6.382, 10.032, 11.754], [2.044, 3.279, 10.205], [0.584, 2.743, 9.741], [10.402, 6.494, 5.593], [3.934, 9.554, 22.305], [9.191, 9.549, 22.317], [5.081, 0.801, 22.739], [2.902, 9.586, 18.59], [6.803, 2.469, 16.975], [0.155, 2.549, 20.92], [9.299, 7.632, 18.371], [5.407, 6.053, 20.92], [5.077, 4.304, 22.734], [8.009, 10.091, 14.231], [3.93, 6.05, 22.304], [7.937, 2.549, 20.734], [5.364, 0.966, 17.507], [1.272, 0.801, 21.202], [6.746, 4.255, 19.025], [8.257, 8.625, 15.385], [1.561, 2.248, 17.005], [8.188, 5.968, 18.704], [0.158, 9.551, 20.922], [7.932, 6.053, 20.733], [1.463, 0.753, 19.075], [9.464, 9.684, 16.907], [9.26, 4.368, 18.379], [1.267, 7.8, 21.198], [5.763, 4.319, 17.185], [2.671, 2.499, 18.549], [3.943, 7.846, 18.796], [2.641, 0.806, 22.678], [0.198, 0.822, 17.378], [10.334, 7.795, 22.732], [0.392, 7.944, 17.074], [5.077, 7.801, 22.736], [4.374, 5.652, 17.705], [1.456, 7.91, 19.054], [7.895, 0.801, 22.696], [5.458, 7.697, 17.479], [3.932, 2.55, 22.307], [4.468, 9.655, 17.108], [2.68, 6.048, 20.715], [9.408, 2.214, 16.78], [1.268, 4.299, 21.2], [2.686, 9.562, 20.717], [4.822, 0.698, 14.345], [5.412, 9.554, 20.925], [8.29, 2.564, 18.42], [9.297, 0.787, 18.904], [2.638, 4.302, 22.673], [9.189, 2.547, 22.317], [0.152, 6.048, 20.917], [6.78, 7.877, 19.14], [7.892, 7.802, 22.69], [6.522, 4.302, 21.216], [10.334, 4.298, 22.734], [3.977, 0.843, 18.91], [2.685, 2.549, 20.716], [9.867, 4.628, 14.278], [2.638, 7.803, 22.668], [6.732, 0.651, 18.934], [8.167, 9.506, 18.592], [6.941, 6.179, 17.194], [9.186, 6.047, 22.316], [6.979, 9.122, 16.927], [7.891, 4.3, 22.69], [7.941, 9.559, 20.734], [2.638, 6.161, 18.574], [10.338, 0.798, 22.737], [6.164, 4.756, 15.263], [6.527, 0.802, 21.219], [1.616, 9.592, 16.959], [5.411, 2.551, 20.926], [6.522, 7.802, 21.217], [1.514, 6.319, 16.954], [6.647, 0.781, 13.342], [1.881, 4.315, 19.049], [7.604, 8.179, 12.158], [3.486, 4.572, 11.777], [3.628, 9.212, 15.036], [2.382, 2.043, 14.228], [7.283, 7.152, 14.337], [9.779, 6.023, 12.894], [0.357, 4.236, 16.376], [8.194, 3.373, 14.917], [0.748, 3.179, 13.274], [4.251, 2.547, 10.424], [9.999, 7.668, 15.321], [10.244, 2.474, 11.116]]}, "run_times": ["melt and quench of 2 cells with the learned potential PET-MAD, 64 runs (158 atoms): 2,750 to 7,012 s each on 4 vCPUs (AMD EPYC, Intel Xeon).", "r²SCAN relaxation, 126 runs (158 atoms): 117 to 786 s each on 16 vCPUs (AMD EPYC, Intel Xeon).", "HSE06 single point, 4 runs (158 atoms): 365 to 646 s each on 16 vCPUs (AMD EPYC)."]}